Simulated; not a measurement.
{"material": "amorphous SiO₂/largely crystalline HfO₂ with an oxide layer of 50% Dy and 50% Hg", "family": "dipole layers between amorphous silica and largely crystalline hafnia", "design": {"dopant": "Hg", "codopant": "Dy", "share": 50}, "added_cations_1e14_per_cm2": {"Dy": 3.63, "Hg": 3.63}, "method": "Learned potentials made this structure. NEP89 quenched the two films, and PET-MAD relaxed them, and then, with every mass set to 25 u, melted the middle of the stack at 5000 K, held it at 3200 K for 4.5 ps, cooled it to 1400 K in 9 ps and then to 100 K, and relaxed it. r²SCAN in our DFT code at 500 eV (PAW, Γ point, dipole correction) then relaxed it for up to 12 steps, towards 0.12 eV/Å. Atoms tagged 0 stayed where the potentials put them, and those tagged 2 moved as one body. The undoped stacks' and crystalline oxides' values were calculated beforehand in our DFT code, with the same PAW files. A threshold shift is the vacuum step of a blank, which is the same stack with a layer of HfO₂, less this stack's. The learned potential is poor for open 4f shells, so it melted Y in place of Dy, and only the DFT relaxation tells the two apart. There Dy is trivalent, with its 4f electrons held in the core, so their levels are left out of the gap.", "check_against_measurements": "This method missed its check: for six elements, differences between mean shifts were 0.32 V off, where 0.25 was allowed and predicting no change gives 0.44. That supports a large change's direction, and not its size. The other quantities are unchecked. Measured with Dy alone, in other stacks: about −0.25 V from a 1 nm cap, of which an unknown share reached the interface (Van Elshocht et al., Journal of Vacuum Science and Technology B 27, 209, 2009). No measured shift was compared for Hg.", "limits": "There is no silicon channel, gate metal or fixed charge, and the layer was put at the interface by hand. The potentials have no explicit long-range electrostatics. PET-MAD's energies favour large dipoles more than r²SCAN's do, so it probably exaggerates differences between layers. The slab's free faces can set its gap. The melt's height is fixed by an assumed volume for each oxide, which the added thickness mostly repeats.", "note": "This is one small glass. Its step scatters from glass to glass by 0.6 to 1.2 V, depending on the layer, so only the mean of many is a prediction. A state's shares are as our DFT code divides it among the atoms, and another division would give other shares.", "caution": "Some of these results are doubtful; see the notes after them.", "zero_of_the_shifts": "The blank only adds HfO₂ to HfO₂, which should shift nothing, yet its vacuum step lies 0.26 ± 0.05 V from that of the stack with no layer, for an unknown cause. So the zero of these shifts is unsure by about that much, and those from the blank were mostly more negative than the measured ones.", "r2SCAN": {"vacuum_step_hafnia_less_silica_eV": -1.419, "slab_gap_eV": 3.005, "highest_filled_state_shares": {"Si": 0.02, "O": 0.94, "Hf": 0.0, "Hg": 0.01, "Dy": 0.02}, "lowest_empty_state_shares": {"Si": 0.02, "O": 0.54, "Hf": 0.02, "Hg": 0.39, "Dy": 0.03}, "threshold_shift_V": -0.054, "largest_force_left_eV_per_angstrom": 0.288, "dopants": {"Dy": {"effective_coordination_number": 5.06, "oxygen_bond_angstrom": 2.246, "share_of_its_oxygens_on_Si": 0.44, "share_of_its_oxygens_on_Hf": 0.44}, "Hg": {"effective_coordination_number": 2.11, "oxygen_bond_angstrom": 2.041, "share_of_its_oxygens_on_Si": 0.57, "share_of_its_oxygens_on_Hf": 0.14}}, "Si_O_Si_bridges": 43, "oxygens_on_one_Si": 10, "O_O_bonds": 0}, "structure_from_the_learned_potentials": {"cell_angstrom": [10.5, 10.5, 29.0], "elements": "Si Si O O O O O Si O O Si O O O Si O O O Si O O Si Si O O O O Si O O O O Si O Si O Si O Si O O O O O Si O Si Si Si O O Si Si O O O O O O Si O O O O O Si O Si Si O Si O O O O Hf O Hf Hf Hf O O O O O O Hf Hf Hf O O O Hf Hf Hf O O O O O Hf O O O O Hf Hf O O Hf O Hf O O O Hf Hf O O O Hf Hf O O Hf O Hf Hf O Hf O Hf O O O O O O O O O O O O O Hg O Hg Dy Hg O O Dy O O Dy Hg O O O Dy O", "tags": "000111010100000011001001000110110001111011011111100000000101101100010110222122122112112112122112112122221111222212121212121111222122111111112222111111111111111111", "positions_angstrom": [[7.484, 8.54, 6.15], [7.099, 0.85, 6.139], [1.597, 6.34, 5.808], [5.281, 0.192, 12.002], [4.469, 3.401, 13.774], [7.925, 8.468, 10.699], [4.735, 9.194, 8.817], [1.61, 8.774, 11.549], [6.748, 2.186, 5.273], [7.675, 2.064, 13.162], [2.865, 2.581, 6.276], [6.34, 3.605, 7.383], [8.898, 7.745, 6.197], [1.711, 3.65, 5.839], [1.023, 4.974, 6.45], [5.766, 0.5, 7.039], [3.226, 5.343, 12.389], [5.661, 4.941, 12.05], [5.43, 6.338, 5.914], [4.28, 2.982, 5.635], [5.869, 2.502, 11.146], [6.027, 9.98, 8.289], [9.657, 0.68, 7.969], [8.814, 0.162, 11.725], [5.428, 6.012, 7.529], [2.886, 7.628, 7.765], [1.308, 4.886, 8.052], [4.544, 4.942, 13.269], [1.407, 6.078, 10.432], [9.919, 5.189, 6.258], [6.402, 0.417, 9.567], [0.763, 4.807, 12.802], [6.574, 5.019, 8.166], [10.076, 2.051, 8.764], [5.82, 3.424, 5.842], [1.625, 2.852, 10.156], [5.327, 1.018, 10.628], [4.903, 6.015, 14.386], [1.742, 5.858, 12.044], [6.456, 7.503, 5.484], [3.848, 1.324, 10.016], [9.992, 4.52, 9.736], [7.07, 8.876, 7.699], [1.716, 7.435, 12.507], [5.494, 4.048, 10.726], [6.549, 4.721, 9.721], [9.076, 1.553, 12.545], [2.216, 10.228, 14.196], [9.163, 9.516, 10.621], [3.097, 2.569, 7.875], [2.08, 8.963, 5.679], [1.762, 10.338, 6.509], [2.645, 7.499, 6.16], [8.332, 1.097, 7.159], [2.472, 10.2, 7.953], [7.482, 9.965, 5.339], [10.321, 6.966, 8.209], [2.569, 8.774, 10.214], [4.007, 6.961, 5.471], [0.477, 5.707, 9.17], [1.957, 9.982, 12.584], [2.395, 1.121, 5.755], [9.366, 10.073, 9.105], [4.047, 3.927, 9.979], [0.201, 0.15, 6.839], [9.241, 6.435, 7.087], [7.943, 5.784, 7.779], [10.479, 2.98, 10.026], [3.154, 8.936, 8.687], [0.082, 8.855, 11.038], [3.1, 2.683, 9.482], [5.884, 4.93, 5.186], [5.68, 4.22, 21.797], [5.682, 7.721, 21.791], [8.207, 0.727, 21.991], [0.253, 7.685, 19.684], [8.204, 7.725, 21.988], [4.423, 0.72, 23.374], [5.549, 0.735, 19.657], [9.673, 4.223, 23.386], [2.953, 7.717, 21.981], [6.928, 0.688, 18.134], [1.598, 5.977, 19.97], [0.432, 0.733, 21.793], [2.449, 6.482, 16.283], [1.557, 4.114, 18.137], [4.424, 4.218, 23.38], [8.158, 2.505, 18.374], [2.936, 9.574, 18.542], [5.713, 2.472, 23.754], [4.328, 2.509, 19.964], [0.429, 4.221, 21.803], [9.673, 7.724, 23.375], [8.162, 5.94, 18.656], [0.208, 4.222, 19.686], [3.274, 2.466, 23.809], [9.584, 9.412, 19.694], [9.594, 7.301, 18.004], [0.465, 9.475, 23.737], [3.604, 9.575, 14.685], [1.841, 9.471, 22.27], [0.431, 7.719, 21.793], [2.957, 0.724, 21.984], [3.274, 9.468, 23.795], [9.54, 5.955, 20.128], [0.218, 0.722, 19.657], [5.433, 4.264, 19.608], [9.406, 6.22, 15.258], [8.523, 5.979, 23.808], [9.676, 0.725, 23.378], [5.684, 0.731, 21.795], [1.837, 2.471, 22.283], [1.606, 2.442, 20.132], [5.713, 9.472, 23.742], [1.568, 0.744, 18.084], [7.089, 5.973, 22.28], [2.909, 2.455, 18.55], [8.205, 4.224, 22.0], [4.34, 6.086, 19.532], [3.275, 5.974, 23.806], [5.509, 7.805, 19.565], [7.092, 9.475, 22.278], [4.033, 4.121, 18.013], [6.864, 4.29, 18.185], [8.186, 9.519, 18.218], [6.839, 2.467, 20.068], [4.422, 7.718, 23.37], [1.837, 5.968, 22.282], [8.526, 9.474, 23.806], [2.78, 5.798, 18.157], [0.464, 5.975, 23.754], [7.089, 2.475, 22.285], [4.261, 8.135, 17.78], [9.58, 2.475, 19.887], [6.839, 9.477, 20.076], [8.567, 2.426, 16.256], [2.2, 1.34, 14.548], [6.788, 6.005, 20.162], [7.015, 7.697, 18.13], [1.598, 9.536, 20.153], [8.525, 2.473, 23.814], [5.713, 5.972, 23.746], [0.465, 2.47, 23.757], [2.954, 4.22, 21.997], [4.087, 0.772, 18.14], [6.852, 8.664, 12.409], [9.338, 4.309, 18.167], [8.95, 4.244, 15.525], [4.274, 7.723, 15.504], [7.783, 7.389, 14.922], [6.255, 8.601, 14.421], [9.796, 2.519, 11.418], [5.676, 1.681, 13.514], [9.426, 0.815, 18.055], [1.046, 9.521, 15.145], [0.415, 7.654, 16.206], [1.532, 3.025, 13.522], [9.052, 9.339, 16.371], [1.579, 7.992, 18.144], [4.315, 9.478, 19.982], [10.142, 0.694, 15.872], [10.054, 1.347, 13.804]]}, "structure_after_r2SCAN": {"cell_angstrom": [10.5, 10.5, 29.0], "elements": "Si Si O O O O O Si O O Si O O O Si O O O Si O O Si Si O O O O Si O O O O Si O Si O Si O Si O O O O O Si O Si Si Si O O Si Si O O O O O O Si O O O O O Si O Si Si O Si O O O O Hf O Hf Hf Hf O O O O O O Hf Hf Hf O O O Hf Hf Hf O O O O O Hf O O O O Hf Hf O O Hf O Hf O O O Hf Hf O O O Hf Hf O O Hf O Hf Hf O Hf O Hf O O O O O O O O O O O O O Hg O Hg Dy Hg O O Dy O O Dy Hg O O O Dy O", "tags": "000111010100000011001001000110110001111011011111100000000101101100010110222122122112112112122112112122221111222212121212121111222122111111112222111111111111111111", "positions_angstrom": [[7.484, 8.54, 6.15], [7.099, 0.85, 6.139], [1.597, 6.34, 5.808], [5.317, 0.226, 11.934], [4.539, 3.436, 13.791], [8.016, 8.402, 10.546], [4.735, 9.194, 8.817], [1.66, 8.922, 11.524], [6.748, 2.186, 5.273], [7.624, 1.944, 13.166], [2.865, 2.581, 6.276], [6.34, 3.605, 7.383], [8.898, 7.745, 6.197], [1.711, 3.65, 5.839], [1.023, 4.974, 6.45], [5.766, 0.5, 7.039], [3.166, 5.351, 12.466], [5.601, 5.002, 11.996], [5.43, 6.338, 5.914], [4.28, 2.982, 5.635], [5.906, 2.552, 11.074], [6.027, 9.98, 8.289], [9.657, 0.68, 7.969], [8.662, 0.207, 11.501], [5.428, 6.012, 7.529], [2.886, 7.628, 7.765], [1.308, 4.886, 8.052], [4.568, 4.972, 13.27], [1.443, 6.189, 10.399], [9.919, 5.189, 6.258], [6.415, 0.436, 9.537], [0.643, 5.055, 12.699], [6.574, 5.019, 8.166], [10.076, 2.051, 8.764], [5.82, 3.424, 5.842], [1.6, 2.865, 10.168], [5.355, 1.086, 10.592], [4.985, 6.14, 14.28], [1.768, 6.007, 12.006], [6.456, 7.503, 5.484], [3.852, 1.36, 10.014], [10.015, 4.571, 9.736], [7.07, 8.876, 7.699], [1.844, 7.59, 12.501], [5.475, 4.074, 10.702], [6.534, 4.77, 9.719], [8.978, 1.53, 12.406], [2.484, 10.605, 13.98], [9.187, 9.515, 10.546], [3.097, 2.569, 7.875], [2.08, 8.963, 5.679], [1.762, 10.338, 6.509], [2.645, 7.499, 6.16], [8.332, 1.097, 7.159], [2.472, 10.2, 7.953], [7.482, 9.965, 5.339], [10.321, 6.966, 8.209], [2.571, 8.797, 10.194], [4.007, 6.961, 5.471], [0.5, 5.742, 9.161], [2.165, 10.171, 12.435], [2.395, 1.121, 5.755], [9.471, 10.004, 9.035], [4.009, 3.961, 9.982], [0.201, 0.15, 6.839], [9.241, 6.435, 7.087], [7.943, 5.784, 7.779], [10.447, 3.014, 10.004], [3.154, 8.936, 8.687], [0.097, 8.982, 11.152], [3.083, 2.703, 9.481], [5.884, 4.93, 5.186], [5.847, 4.544, 21.146], [5.849, 8.044, 21.139], [8.374, 1.05, 21.34], [0.386, 7.967, 19.062], [8.371, 8.048, 21.337], [4.59, 1.044, 22.723], [5.677, 1.052, 18.982], [9.84, 4.546, 22.735], [3.12, 8.041, 21.33], [7.015, 1.004, 17.426], [1.75, 6.261, 19.36], [0.6, 1.057, 21.142], [2.485, 6.711, 15.677], [1.69, 4.431, 17.492], [4.592, 4.542, 22.728], [8.332, 2.833, 17.764], [3.043, 9.877, 17.855], [5.88, 2.796, 23.103], [4.479, 2.813, 19.304], [0.596, 4.544, 21.152], [9.84, 8.047, 22.724], [8.306, 6.236, 18.038], [0.364, 4.537, 19.056], [3.441, 2.79, 23.158], [9.738, 9.678, 19.063], [9.766, 7.519, 17.386], [0.632, 9.798, 23.086], [4.025, 10.34, 14.376], [2.008, 9.794, 21.619], [0.598, 8.043, 21.141], [3.124, 1.047, 21.332], [3.441, 9.792, 23.144], [9.672, 6.26, 19.53], [0.36, 1.027, 19.054], [5.579, 4.576, 18.959], [9.476, 6.52, 14.632], [8.69, 6.302, 23.156], [9.844, 1.048, 22.726], [5.851, 1.054, 21.144], [2.004, 2.794, 21.632], [1.766, 2.757, 19.484], [5.88, 9.795, 23.09], [1.64, 1.07, 17.433], [7.256, 6.296, 21.628], [3.053, 2.784, 17.895], [8.372, 4.547, 21.349], [4.489, 6.407, 18.912], [3.442, 6.297, 23.154], [5.648, 8.108, 18.917], [7.259, 9.798, 21.627], [4.176, 4.443, 17.395], [7.004, 4.592, 17.539], [8.309, 9.838, 17.611], [6.991, 2.77, 19.419], [4.589, 8.041, 22.718], [2.004, 6.291, 21.631], [8.693, 9.797, 23.155], [2.916, 6.121, 17.553], [0.63, 6.299, 23.102], [7.256, 2.798, 21.634], [4.359, 8.382, 17.112], [9.738, 2.804, 19.275], [6.989, 9.815, 19.422], [8.979, 2.726, 15.729], [2.069, 1.644, 14.381], [6.924, 6.316, 19.52], [7.166, 8.004, 17.508], [1.765, 9.881, 19.496], [8.692, 2.796, 23.162], [5.88, 6.295, 23.095], [0.632, 2.794, 23.105], [3.12, 4.543, 21.346], [4.19, 1.093, 17.471], [6.793, 8.759, 12.104], [9.483, 4.626, 17.562], [9.158, 4.54, 14.928], [4.193, 8.037, 14.932], [7.778, 7.59, 14.552], [6.215, 8.784, 14.136], [9.646, 2.609, 11.341], [5.602, 1.549, 13.64], [9.492, 1.096, 17.546], [1.585, 9.687, 14.996], [0.53, 7.867, 15.621], [1.418, 3.284, 13.35], [9.302, 9.593, 15.85], [1.744, 8.223, 17.573], [4.459, 9.784, 19.268], [10.45, 0.938, 15.504], [10.153, 1.234, 13.444]]}, "notes_on_the_results": {"known_limit": "Where our DFT code holds a lanthanide's 4f shell in the core, it uses pslibrary's PAW files with an added f projector. That projector was set by agreement with VASP, so a repeat in VASP isn't wholly independent. "}, "run_times": ["melt and quench of 2 cells with the learned potential PET-MAD, 64 runs (162 atoms): 2,277 to 5,205 s each on 4 vCPUs (AMD EPYC, Intel Xeon).", "r²SCAN relaxation in our DFT code, 122 runs (162 atoms): 187 to 1,549 s each on 16 vCPUs (AMD EPYC, Intel Xeon).", "HSE06 single point in our DFT code, 3 runs (162 atoms): 560 to 1,473 s each on 16 vCPUs (AMD EPYC, Intel Xeon)."]}